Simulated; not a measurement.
{"formula": "La3Fe2N6", "space_group": "I4/mmm", "property": "relaxed structure and formation energy", "method": {"name": "r²SCAN", "program": "dft", "known_error": "On magnetic metals in our tests, it missed measured formation enthalpies by 0.08 eV per atom and volumes by 2% on average. Its competing phases and elements may have used any of our builds. Put on one zero, their energies agreed within 0.13 meV per atom in nine of ten, but about one magnetic run in fifty ended in another state."}, "notes": ["A learned potential took the relaxation's first steps, and DFT finished it. No distortion of lower symmetry was looked for, except any that an order of spins or orbitals brings, so the crystal may be unstable against one.", "The hull is built from a list of measured and predicted phases of these elements, in the same method. Most of those were relaxed by a learned potential and then loosely by DFT, which in a few left the potential's cell as it was.", "In our tests the cohesive energies of 22 transition metals missed by 0.4 eV per atom on average, and a compound carries its elements' errors in proportion.", "The states at the Fermi level are averaged over about 0.1 eV.", "A label such as La1 counts that element's sites, in the structure's order.", "Our list of phases has no other structure of this formula, so none was compared.", "r²SCAN can give a metal moments that are too large, or that the real one lacks, and can choose the wrong order."], "structure": {"cell": {"a": 3.852, "c": 19.948}, "sites": [["La", "2a", 0, 0, 0], ["La", "4e", 0, 0, 0.1786], ["Fe", "4e", 0, 0, 0.3969], ["N", "4e", 0, 0, 0.3058], ["N", "8g", 0, 0.5, 0.0874]], "relaxed_in": "r²SCAN", "before_relaxation": {"source": "a calculated one from the Open Quantum Materials Database", "space_group": "I4/mmm", "cell": {"a": 3.824, "c": 19.885}, "sites": [["La", "2a", 0, 0, 0], ["La", "4e", 0, 0, 0.1789], ["Fe", "4e", 0, 0, 0.3963], ["N", "4e", 0, 0, 0.3047], ["N", "8g", 0, 0.5, 0.0873]]}}, "values": {"formation_energy_eV_per_atom": -0.915, "energy_above_hull_meV_per_atom": 109, "cohesive_energy_eV_per_atom": 5.45, "band_gap_eV": 0.0, "states_at_fermi_level_per_eV_per_atom": 0.25, "unenhanced_sommerfeld_coefficient_mJ_per_K2_per_mol_of_atoms": 0.59, "density_g_per_cm3": 6.87, "volume_Å3_per_atom": 13.45, "magnetic_order": "antiferromagnetic", "kind_of_order_is_decided_in_this_method": true, "net_moment_μB_per_formula_unit": 0.0, "dimensions_of_bonding": 3, "is_polar": false, "nearest_neighbours_Å": {"Fe–N": 1.82, "La–N": 2.54}, "neighbours": {"La1": "8 N at 2.60 Å, 8 Fe at 3.41 Å and 6 La (2 at 3.56 and 4 at 3.85 Å) [distorted LaN₈ cube]", "La2": "9 N (1 at 2.54, 4 at 2.65 and 4 at 2.74 Å), 4 Fe at 3.11 Å and 9 La (1 at 3.56, 4 at 3.85 and 4 at 3.94 Å)", "Fe": "5 N (1 at 1.82 and 4 at 1.95 Å) and 8 La (4 at 3.11 and 4 at 3.41 Å)", "N1": "1 Fe at 1.82 Å and 5 La (1 at 2.54 and 4 at 2.74 Å)", "N2": "2 Fe at 1.95 Å (162° apart) and 4 La (2 at 2.60 and 2 at 2.65 Å)"}, "shortest_distances_of_other_pairs_Å": {"Fe–Fe": 3.85}, "lowest_mixture_of_other_formulas": [{"formula": "LaFeN2", "space_group": "P3_121", "share_of_atoms": 0.727, "formation_energy_eV_per_atom": -1.015, "structure_is_from": "Alexandria"}, {"formula": "LaN2", "space_group": "C2/c", "share_of_atoms": 0.273, "formation_energy_eV_per_atom": -1.047, "structure_is_from": "OQMD"}], "energy_above_that_mixture_meV_per_atom": 109}, "notes_on_the_results": {"notes": ["Through its 8 N, La1 shares faces with 2 La, edges with 4 La and 8 Fe, and corners with 8 La. Through its 9 N, La2 shares faces with 5 La and 4 Fe, edges with 4 La, and corners with 8 La and 1 Fe. Through its 5 N, Fe shares faces with 4 La, edges with 4 La, and corners with 1 La and 4 Fe (Fe–N–Fe 162°).", "The formation energy is relative to double hcp La, ferromagnetic bcc Fe and N₂ molecules.", "In its magnetic order, a distortion strains the crystal by up to 0.8% and shifts atoms by up to 0.02 Å, which is averaged out in the structure that is given. Before that averaging, Fe has 5 N (1 at 1.82, 2 at 1.94 and 2 at 1.96 Å).", "It has no gap, as the valence and conduction bands overlap, by at least 0.50 eV."]}, "run_times": {"relaxation_and_ground_state": ["The learned potential PET-OMat, first guess at the structure, which DFT may not use (11 atoms): 9 s on 4 vCPUs (Intel Xeon).", "r²SCAN single point, 9 runs (11 atoms): from 9 s (72 k-points, spin-polarised) to 28 s (392 k-points, spin-polarised, light settings) on 4 vCPUs (Intel Xeon), summing to 2.5 min.", "r²SCAN single point, 15 runs (spin-polarised): from 9 s to 36 s (both of those: 22 atoms, 196 k-points, light settings) on 16 vCPUs, summing to 4.7 min.", "r²SCAN relaxation, 3 runs (spin-polarised): from 11 s (11 atoms, 256 k-points, 6 steps) to 16 s (22 atoms, 144 k-points, 5 steps) on 16 vCPUs (AMD EPYC), summing to 39 s.", "r²SCAN single point with band energies, 3 runs (22 atoms, 400 k-points, spin-polarised): from 24 s (bands at 46 k-points) to 40 s (bands at 254 k-points) on 16 vCPUs (AMD EPYC), summing to 88 s.", "Together these used 2.0 vCPU-hours."]}}